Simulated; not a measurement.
{"material": "amorphous Hf₇₄Y₂₆ oxynitride with 16% N", "family": "amorphous high-κ oxides", "design": {"base": "Hf", "second": "Y", "second_percent": 26, "third": null, "third_percent": 0, "fourth": null, "fourth_percent": 0, "nitrogen": 16}, "nominal_atomic_percent": {"Hf": 27.09, "N": 10.14, "O": 53.25, "Y": 9.52}, "method": "The learned potential PET-MAD-S 1.6 cooled 6 melts of about 102 atoms (starting temperature 4400 to 4500 K) at 97 to 300 K/ps, with its pressure corrected to DFT's, to 45% of their starting temperature, and then to 300 K in a few ps. r²SCAN+rVV10 then relaxed each glass's atoms and volume at 0 K. Springs kept the hot anions from pairing. So fast a quench leaves more disorder than a real glass has, and the composition may really crystallise or unmix. VASP then calculated the cells in r²SCAN+rVV10 at one k-point, without spin. A cell counts as relaxed if no force is over 0.15 eV/Å. A learned potential proposes how the ions follow a strain or a field, and directions in which it slides are pinned. That can leave one cell's modulus a fifth too high. The moduli are Voigt's averages, an upper bound. Neighbours are counted within 1.32 times the cation's usual distance to its three nearest anions, and their means are over the cations. The mean bond length averages each kind of bond's median. The formation energy is from the elements' crystals and molecules, whose runs had their own cutoff and k-meshes, with no correction. The electrons' responses are plain r²SCAN's. The spectrum is of independent electrons on a finer mesh, with the empty bands raised by HSE06's shift. Tauc's line is fitted where α is 30,000 to 200,000 per cm, and no gap is given where it ends well below the cells' lowest transitions. The index is at 633 nm, from ε∞ in a finite field, with that spectrum's dispersion.", "check_against_measurements": {"summary": "Against measurements on dense films and bulk glasses of oxides and oxynitrides, this method's mean error, and its root-mean-square error in a change, were: density 1% low and 5% (45 cases); Young's modulus 18% low and 21% (29 cases); index 1% high and 3% (34 cases); dielectric constant κ 3% low and 37% (76 cases); Tauc gap 13% low and 23% (31 cases, and 1 with no value). Over amorphous materials of all sorts, they were 1% high and 2% for 50 bond lengths, and 1% high and 13% for 53 coordination numbers. No formation energy or thermal conductivity was compared.", "properties": {"density": {"bar": "met", "least_change_taken_as_resolved": "12%"}, "Young's modulus": {"bar": "missed, with an error in a change of 21% (23% among films), against a bar of 11% and 64% for predicting no change", "least_change_taken_as_resolved": "26%"}, "refractive index": {"bar": "missed, with an error in a change of 4.1% among films, against a bar of 3.5% and 19% for predicting no change", "least_change_taken_as_resolved": "7%"}, "dielectric constant κ": {"bar": "missed, with an error in a change of 37% (45% among films), against a bar of 15% and 90% for predicting no change", "least_change_taken_as_resolved": "57%"}, "Tauc gap": {"bar": "missed, with an error in a change of 23%, against a bar of 9% and 39% for predicting no change", "least_change_taken_as_resolved": "26%"}, "mean bond length": {"bar": "missed, with an error in a change of 2.7% among films, against a bar of 2% and 22% for predicting no change", "least_change_taken_as_resolved": "4%"}, "mean coordination number": {"bar": "missed, with an error in a change of 13% (15% among films), against a bar of 10% and 69% for predicting no change", "least_change_taken_as_resolved": "17%"}}}, "density_g_per_cm3": {"mean": 8.503, "standard_error": 0.107, "cells": 6}, "youngs_modulus_gpa": {"mean": 135.666, "standard_error": 4.62, "cells": 6}, "refractive_index": {"mean": 2.172, "standard_error": 0.018, "cells": 4}, "static_dielectric_constant": {"mean": 20.663, "standard_error": 1.704, "cells": 4}, "tauc_gap_ev": {"mean": 3.966, "standard_error": 0.09, "cells": 4}, "mean_coordination": {"mean": 6.193, "standard_error": 0.072, "cells": 6}, "mean_bond_length_angstrom": {"mean": 2.172, "standard_error": 0.006, "cells": 6}, "formation_energy_ev_per_atom": {"mean": -3.413, "standard_error": 0.013, "cells": 6}, "reuss_lower_bound_on_youngs_modulus_gpa": 126.73, "neighbours": {"Hf": {"N": {"number": 1.176, "median_distance_angstrom": 2.111}, "O": {"number": 4.867, "median_distance_angstrom": 2.108}}, "N": {"Hf": {"number": 3.129, "median_distance_angstrom": 2.111}, "Y": {"number": 0.919, "median_distance_angstrom": 2.421}}, "O": {"Hf": {"number": 2.478, "median_distance_angstrom": 2.108}, "Y": {"number": 1.009, "median_distance_angstrom": 2.32}}, "Y": {"N": {"number": 0.983, "median_distance_angstrom": 2.421}, "O": {"number": 5.638, "median_distance_angstrom": 2.32}}}, "spectrum": {"note": "Near and below the gap it includes the defect states that so fast a quench leaves.", "photon_energy_ev": [3.0, 3.5, 4.0, 4.5, 5.0, 5.5, 6.0, 6.5, 7.0], "epsilon_2": [0.0, 0.0, 0.016, 0.322, 0.92, 1.815, 2.636, 3.492, 4.366]}, "notes_on_the_results": {"remarks": ["2 of the 6 melts showed Bragg peaks at first, and ended amorphous only when cooled again, faster.", "HSE06's highest filled and lowest empty levels at Γ, which may be a defect's, lie 4.19, 4.08, 4.03, 4.20 eV apart in the cells. It puts the six levels on each side of the gap 0.89 eV further apart, on average, than r²SCAN does.", "Tauc's line is fitted to the cells' mean r²SCAN spectrum of independent electrons, raised by that much, where α is 30,000 to 200,000 cm⁻¹. α first reaches 10,000 cm⁻¹ at 4.30 eV and 100,000 cm⁻¹ at 5.05 eV.", "The cells' own indices are 2.200, 2.182, 2.186, 2.119, and those cells' mean density is 8.399 g/cm³."]}, "run_times": ["melt and quench on the learned potential PET-MAD-S 1.6 (with VASP's single points, to correct its pressure), 6 runs (101 to 104 atoms): 10,019 to 14,697 s each on 4 vCPUs (AMD EPYC).", "r²SCAN+rVV10 relaxation in VASP, 6 runs (101 to 104 atoms): 367 to 913 s each on 16 vCPUs (AMD EPYC, Intel Xeon).", "r²SCAN response to a field in VASP, 4 runs (101 atoms): 1,284 to 2,374 s each on 16 vCPUs (AMD EPYC, Intel Xeon).", "r²SCAN+rVV10 force constants in VASP, 4 runs (101 atoms): 568 to 728 s each on 16 vCPUs (AMD EPYC, Intel Xeon).", "r²SCAN+rVV10 elastic constants in VASP, 6 runs (101 to 104 atoms): 815 to 2,073 s each on 16 vCPUs (AMD EPYC, Intel Xeon).", "HSE06 levels in VASP, 4 runs (101 atoms): 233 to 517 s each on 16 vCPUs (AMD EPYC, Intel Xeon).", "r²SCAN optical spectrum in VASP, 4 runs (101 atoms): 626 to 1,286 s each on 16 vCPUs (AMD EPYC, Intel Xeon)."]}